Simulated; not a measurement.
{"formula": "La3CuN", "space_group": "P4/mbm", "property": "relaxed structure and formation energy", "method": {"name": "r²SCAN+rVV10", "program": "dft"}, "notes": ["A learned potential took the relaxation's first steps, and DFT finished it. No distortion of lower symmetry was looked for, except any that an order of spins or orbitals brings, so the crystal may be unstable against one.", "The hull is built from a list of measured and predicted phases of these elements, in the same method. Most of those were relaxed by a learned potential and then loosely by DFT, which in a few left the potential's cell as it was.", "In our tests the cohesive energies of 22 transition metals missed by 0.4 eV per atom on average, and a compound carries its elements' errors in proportion.", "The states at the Fermi level are averaged over about 0.1 eV.", "A label such as La1 counts that element's sites, in the structure's order.", "The formation energy is relative to double hcp La, fcc Cu and N₂ molecules."], "values": {"formation_energy_eV_per_atom": -0.644, "energy_above_hull_meV_per_atom": 75, "cohesive_energy_eV_per_atom": 4.97, "band_gap_eV": 0.0, "states_at_fermi_level_per_eV_per_atom": 0.7, "unenhanced_sommerfeld_coefficient_mJ_per_K2_per_mol_of_atoms": 1.66, "density_g_per_cm3": 6.66, "volume_Å3_per_atom": 24.65, "magnetic_order": "none", "dimensions_of_bonding": 3, "is_polar": false, "nearest_neighbours_Å": {"La–N": 2.55, "La–Cu": 3.12}, "neighbours": {"La1": "2 N at 2.55 Å (180° apart), 4 Cu at 3.48 Å and 8 La at 3.60 Å", "La2": "2 N at 2.55 Å (150° apart), 2 Cu at 3.12 Å and 9 La (1 at 3.59 and 8 at 3.60 Å)", "Cu": "8 La (4 at 3.12 and 4 at 3.48 Å) [distorted cube]", "N": "6 La at 2.55 Å [NLa₆ octahedron]"}, "lowest_mixture_of_other_formulas": [{"formula": "La4N3", "space_group": "R-3m", "share_of_atoms": 0.467, "formation_energy_eV_per_atom": -1.388, "structure_is_from": "OQMD"}, {"formula": "La2Cu", "space_group": "Pnma", "share_of_atoms": 0.4, "formation_energy_eV_per_atom": -0.106, "structure_is_by_analogy": true}, {"formula": "LaCu", "space_group": "Pnma", "share_of_atoms": 0.133, "formation_energy_eV_per_atom": -0.147, "structure_is_from": "the Materials Project"}], "energy_above_that_mixture_meV_per_atom": 66}, "structure": {"cell": {"a": 6.954, "c": 5.097}, "sites": [["La", "2a", 0, 0, 0], ["La", "4h", 0.1823, 0.6823, 0.5], ["Cu", "2d", 0, 0.5, 0], ["N", "2b", 0, 0, 0.5]], "relaxed_in": "r²SCAN+rVV10", "before_relaxation": {"source": "a calculated one from the Alexandria database", "space_group": "P4/mbm", "cell": {"a": 6.986, "c": 5.128}, "sites": [["La", "2a", 0, 0, 0], ["La", "4h", 0.1841, 0.6841, 0.5], ["Cu", "2d", 0, 0.5, 0], ["N", "2b", 0, 0, 0.5]]}}, "notes_on_the_results": {"notes": ["The crystal lies 75 meV per atom above another structure of this formula, one built by analogy with a form of La₃ZnN, in space group Pnma. That structure has a formation energy of −0.719 eV per atom and 24.4 Å³ per atom, and is listed with 20 atoms in its primitive cell. On its own mesh of k-points, that structure's gap is zero in r²SCAN+rVV10.", "No lower state came from starting with parallel or opposed spins. The first, coarse run had moments, which died in the relaxation."], "on_the_method": {"known_error": "On compounds with a large volume per atom in our tests, it missed measured formation enthalpies by 0.06 eV per atom and volumes by 1.7% on average. Its competing phases and elements may have used any of our builds. Put on one zero, their energies agreed within 0.13 meV per atom in nine of ten, but about one magnetic run in fifty ended in another state."}}, "run_times": {"relaxation_and_ground_state": ["The learned potential PET-MAD, first guess at the structure, which DFT may not use (10 atoms): 10 s on 4 vCPUs (AMD EPYC).", "r²SCAN+rVV10 single point, 8 runs (10 atoms): from 15 s (175 k-points, light settings) to 38 s (175 k-points, spin-polarised, light settings) on 4 vCPUs (Intel Xeon), summing to 3.6 min.", "r²SCAN+rVV10 single point, 5 runs (spin-polarised, light settings): from 19 s (10 atoms, 175 k-points) to 54 s (20 atoms, 64 k-points) on 16 vCPUs (Intel Xeon), summing to 3.0 min.", "r²SCAN+rVV10 relaxation (10 atoms, 160 k-points, spin-polarised, 5 steps): 30 s on 16 vCPUs (Intel Xeon).", "r²SCAN+rVV10 single point with band energies (10 atoms, 180 k-points, bands at 118 k-points): 19 s on 16 vCPUs (Intel Xeon).", "Together these used 76 vCPU-minutes."]}}